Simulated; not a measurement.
{"formula": "Y2Ni4Ga3Ge", "space_group": "P-4m2", "property": "magnetic ground state among collinear orders", "method": {"name": "r²SCAN", "program": "dft", "known_error": "On metals of V to Ni other than oxides and halides in our tests, it told rightly whether a magnet has a net moment or is an antiferromagnet in 82 of 96, made strong magnets' net moments 14% too large on average, and gave moments to 13 of 22 that have no magnetic order. Its competing phases and elements may have used any of our builds. Put on one zero, their energies agreed within 0.13 meV per atom in nine of ten, but about one magnetic run in fifty ended in another state."}, "notes": ["The moments are spins alone, and a site's is that within a sphere whose radius is about 0.4 of its atom's shortest bond.", "A label such as Ni1 counts that element's sites, in the structure's order.", "The polarisation is averaged over about 0.1 eV.", "Moments that are too large can reverse the polarisation's sign, as they do in iron.", "In our tests r²SCAN made most magnetic metals' net moments too large, a few by over half. A weak moment can be several times too large, and even a large one may not be real."], "caution": "Some of these results are doubtful; see the notes after them.", "values": {"magnetic_order": "ferromagnetic", "kind_of_order_is_decided_in_this_method": false, "net_moment_μB_per_formula_unit": 0.7, "magnetisation_T": 0.051, "site_moments_μB": {"Ni1": 0.35, "Ni2": 0.35}, "spin_polarisation_at_fermi_level_percent": 2, "list_of_orders": [{"order": "spins opposed in none of the Ni1–Ni2 pairs at 2.86 Å and all of the Ni1–Ni1 pairs at 9.73 Å", "energy_meV_per_magnetic_atom": -0.9}, {"order": "parallel spins", "energy_meV_per_magnetic_atom": 0}, {"order": "no moments", "energy_meV_per_magnetic_atom": 5.7}]}, "structure": {"cell": {"a": 4.059, "c": 9.677}, "sites": [["Y", "2g", 0, 0.5, 0.2502], ["Ni", "1a", 0, 0, 0], ["Ni", "1b", 0.5, 0.5, 0], ["Ni", "2g", 0, 0.5, 0.6289], ["Ga", "1c", 0.5, 0.5, 0.5], ["Ga", "2g", 0, 0.5, 0.8718], ["Ge", "1d", 0, 0, 0.5]], "relaxed_in": "r²SCAN", "starting_structure": "a calculated one from the Alexandria database"}, "ground_state": {"method": "r²SCAN", "program": "dft", "energy_above_hull_meV_per_atom": 35}, "notes_on_the_results": {"notes": ["By their coarse meshes of k-points, the list's energies can be several meV off.", "The magnetic order is undecided, since the lowest states are too close to rank with confidence. One of them has opposed spins and no net moment, and the values are for another. DFT often gives a metal weak moments that the real one lacks, so this one's may not be real.", "This is the lowest state found from ten collinear starts. The list's distances and energies, per magnetic atom, are from rougher runs with fewer k-points, on the structure relaxed from parallel spins. With the two compared states relaxed and with the full k-points, the best other state lies 0.4 meV per magnetic atom higher. The list leaves out further states, from +12.9 up. The atoms that count as magnetic here are half of the Ni."]}}